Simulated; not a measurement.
{"subject": "Diffusion of Mo along the Σ7 (321)[-111] symmetric tilt boundary of Rh (fcc)", "series": ["Solutes and the host's own atoms diffusing along the Σ7 (321)[-111] symmetric tilt boundary of Rh (fcc), in which the moving element changes", "Diffusion of Mo along grain boundaries of Rh (fcc), in which the boundary changes", "Diffusion of Mo along the Σ7 (321)[-111] symmetric tilt boundary of metals, in which the host changes"], "method": "Plane-wave PAW r²SCAN in our DFT code, at a cutoff of 450 eV, with no spin–orbit coupling, zero-point energy, tunnelling or entropy. The periodic cell has 144 sites and one defect, 8.5 Å from its images. Its size is fixed, as are the atoms at its second boundary, 12.4 Å away. The perfect crystal's cell has 108 sites, and meshes that are about as dense. A learned potential proposed the defect's forms and the hops between them, some of several atoms at once, within about 4.5 Å of the boundary. An optimiser of ours then relaxed on r²SCAN's forces the forms that might be lowest, and the forms and saddles of the lowest routes, aiming at 0.03 eV/Å, on 5 k-points and with a Gaussian smearing of 0.25 eV. Those runs had no spin. It passed by those of the host's hops that the potential, corrected by the case's DFT results, put about 0.3 eV or more under their route's top. Hops in which atoms pass from site to site in a ring round the cell were left out. Each relaxed hop was traced from end to end, in steps that move no atom by more than about 1 Å, so a short one may have no points but its ends and its top. No frequencies were calculated. Each energy is a single point on 29 k-points, with a search for lower electronic states, extrapolated from a smearing of 0.15 eV. There the program solves a few k-points and interpolates to the rest, and the search's trials take a coarser mesh. The other methods are such single points on r²SCAN's deciding structures, on 29 k-points, scaled to their own volume of Rh: PBEsol (360 eV, lengths × 0.9943) and RPBE (360 eV, lengths × 1.0142). Lengths, charges and moments are r²SCAN's. A route is a chain of hops that carries Mo on without end, at least partly along the named direction, and its migration barrier is its highest point over that defect's lowest form. A guest and its vacancy or extra atom travel together, within about half the cell's width, so routes on which they part are left out. Each activation energy counts from the lowest state in its own cell, so where the boundary binds the mover it can have a higher one than the crystal and still carry more. An activation energy adds the cost of forming that defect from the lowest state of Mo in the same cell, with the host's atoms taken from or given to the perfect crystal.", "known_errors": "In random cases without a gap, a second search, twice as hard and on another potential, changed the easiest direction's value by 0.03 eV on average (2% of the mean value), and by over 0.1 eV in 4 of 32, and the other direction's by 0.02 eV on average (1% of the mean value), and by over 0.1 eV in 3 of 32. In tests, mostly of metals' grain boundaries, a new search in a cell of about twice the area changed the easiest direction's value by 0.15 eV on average (8% of the mean value), and by over 0.1 eV in 7 of 12, and the other direction's by 0.13 eV on average (6% of the mean value), and by over 0.1 eV in 3 of 11. One ordered boundary or interface at 0 K isn't a real one, which is more disordered and has many routes.", "lab_check": "This sort missed its lab check, of activation energies in metals. Differences between guests in one metal were off by 0.41 eV, or 148% of their measured size. Differences between metals' self-diffusion were off by 0.50 eV, or 54% of their measured size. Most guests' measurements are of the triple product, which includes segregation, and were compared with the route's top over the guest in the perfect crystal. The median of three of our higher-energy boundaries stood for a polycrystal. Each was taken in its easiest direction, though a real polycrystal needs the harder ones too.", "clean_boundary": {"method": "r²SCAN", "crystal": "fcc", "sigma": 7, "disorientation_deg": 38.21, "energy_J_m2": 1.349, "excess_volume_A": 0.25, "work_of_separation_J_m2": 4.01, "roomiest_hole_radius_A": 2.13, "roomiest_hole_radius_in_the_bulk_A": 1.9, "repeat_in_coincidence_cells": 1, "found_by": "A search of 1,778 trials on interatomic potentials, ranked by the learned PET-MAD, varied the grains' slide, the boundary's number of atoms and its repeat, at the crystal's composition. r²SCAN relaxed the lowest candidates, and this is the lowest of those that ended soundly, or the simplest that ties with it."}, "doubts": ["Some of these results are doubtful; see the notes after them."], "in_the_perfect_crystal": [{"defect": "Mo on a site", "searched": {"PET-MAD": {"starts": 5, "forms": 1}, "r²SCAN": {"forms": 1}}, "forms": [{"form": "A", "Mo": {"neighbours_A": {"Rh": [2.67, 2.67, 2.67, 2.67, 2.67, 2.67, 2.67, 2.67, 2.67, 2.67, 2.67, 2.67]}, "next_atom_beyond_those_A": 3.8, "Voronoi_volume_A3": 13.5, "from_the_nearest_Rh_site_A": 0.0, "Bader_charge_e": 1.08}, "over_the_lowest_form_eV": {"r²SCAN": 0.0}}], "lowest_form_over_the_lowest_state_of_Mo_here_eV": {"r²SCAN": 0.0, "PBEsol": 0.0, "RPBE": 0.0}}, {"defect": "Mo in place of Rh, with one Rh vacancy", "searched": {"PET-MAD": {"starts": 20, "forms": 6, "paths": 12}, "r²SCAN": {"forms": 3, "paths": 2}}, "forms": [{"form": "A", "Mo": {"neighbours_A": {"Rh": [2.65, 2.65, 2.65, 2.65, 2.67, 2.67, 2.68, 2.69, 2.69, 2.69, 2.69, 2.72]}, "next_atom_beyond_those_A": 3.77, "Voronoi_volume_A3": 13.5, "from_the_nearest_Rh_site_A": 0.04, "Bader_charge_e": 1.09}, "emptiest_Rh_site_before_it_was_emptied": {"neighbours_A": {"Rh": [2.69, 2.69, 2.69, 2.69, 2.69, 2.69, 2.69, 2.69, 2.69, 2.69, 2.69, 2.69]}, "next_atom_beyond_those_A": 3.8, "Voronoi_volume_A3": 13.7}, "nearest_atom_to_that_site_now_A": 2.64, "Mo_to_that_A": 5.33, "over_the_lowest_form_eV": {"r²SCAN": 0.0}}, {"form": "B", "Mo": {"neighbours_A": {"Rh": [2.67, 2.67, 2.67, 2.67, 2.67, 2.67, 2.67, 2.67, 2.67, 2.67, 2.67, 2.68]}, "next_atom_beyond_those_A": 3.8, "Voronoi_volume_A3": 13.5, "from_the_nearest_Rh_site_A": 0.0, "Bader_charge_e": 1.09}, "emptiest_Rh_site_before_it_was_emptied": {"neighbours_A": {"Rh": [2.69, 2.69, 2.69, 2.69, 2.69, 2.69, 2.69, 2.69, 2.69, 2.69, 2.69, 2.69]}, "next_atom_beyond_those_A": 3.8, "Voronoi_volume_A3": 13.7}, "nearest_atom_to_that_site_now_A": 2.63, "Mo_to_that_A": 7.11, "over_the_lowest_form_eV": {"r²SCAN": 0.04}}, {"form": "C", "Mo": {"neighbours_A": {"Rh": [2.62, 2.62, 2.62, 2.62, 2.67, 2.67, 2.68, 2.7, 2.7, 2.7, 2.7]}, "next_atom_beyond_those_A": 3.74, "Voronoi_volume_A3": 14.3, "from_the_nearest_Rh_site_A": 0.05, "Bader_charge_e": 1.08}, "emptiest_Rh_site_before_it_was_emptied": {"neighbours_A": {"Rh": [2.69, 2.69, 2.69, 2.69, 2.69, 2.69, 2.69, 2.69, 2.69, 2.69, 2.69, 2.69]}, "next_atom_beyond_those_A": 3.8, "Voronoi_volume_A3": 13.7}, "nearest_atom_to_that_site_now_A": 2.63, "Mo_to_that_A": 2.64, "over_the_lowest_form_eV": {"r²SCAN": 0.15}}], "lowest_form_over_the_lowest_state_of_Mo_here_eV": {"r²SCAN": 1.73, "PBEsol": 1.97, "RPBE": 1.63}, "main_hops": [{"hop": 1, "between_forms": ["C", "C"], "atoms_that_move_A": [["Mo", 2.59]], "Mo_at_the_top": {"neighbours_A": {"Rh": [2.42, 2.42, 2.42, 2.43, 2.91, 2.91, 2.93, 2.93]}, "next_atom_beyond_those_A": 3.53, "Voronoi_volume_A3": 16.9, "Bader_charge_e": 1.09}, "top_over_its_two_ends_eV": {"r²SCAN": [2.05, 2.05]}, "top_over_the_lowest_form_eV": {"r²SCAN": 2.2}}], "lowest_route_in_any_direction": {"hops_in_a_repeat": 4, "repeat_A": 2.69, "highest_hop": 1, "migration_barrier_eV": {"r²SCAN": 2.2, "PBEsol": 2.26, "RPBE": 2.06}}}, {"defect": "Mo as an interstitial, or on a site beside an interstitial Rh atom", "not_calculated": "The learned potential put this defect's forms, and any routes that it found, over 1 eV above another's."}], "at_the_boundary": [{"defect": "Mo on a site", "searched": {"PET-MAD": {"starts": 25, "forms": 9}, "r²SCAN": {"forms": 6}}, "forms": [{"form": "A", "Mo": {"height_A": 3.9, "neighbours_A": {"Rh": [2.64, 2.64, 2.66, 2.66, 2.67, 2.67, 2.67, 2.67, 2.68, 2.68, 2.69, 2.71]}, "next_atom_beyond_those_A": 3.79, "Voronoi_volume_A3": 13.5, "from_the_nearest_Rh_site_A": 0.04, "Bader_charge_e": 1.09}, "over_the_lowest_form_eV": {"r²SCAN": 0.0}}, {"form": "B", "Mo": {"height_A": 2.9, "neighbours_A": {"Rh": [2.57, 2.6, 2.64, 2.65, 2.67, 2.67, 2.67, 2.68, 2.69, 2.7, 2.7, 2.71]}, "next_atom_beyond_those_A": 3.77, "Voronoi_volume_A3": 13.3, "from_the_nearest_Rh_site_A": 0.05, "Bader_charge_e": 1.08}, "over_the_lowest_form_eV": {"r²SCAN": 0.01}}, {"form": "C", "Mo": {"height_A": 1.88, "neighbours_A": {"Rh": [2.61, 2.63, 2.65, 2.65, 2.66, 2.66, 2.68, 2.68, 2.7, 2.76, 2.89, 3.14]}, "next_atom_beyond_those_A": 3.59, "Voronoi_volume_A3": 14.3, "from_the_nearest_Rh_site_A": 0.05, "Bader_charge_e": 1.07}, "over_the_lowest_form_eV": {"r²SCAN": 0.07}}], "lowest_form_over_the_lowest_state_of_Mo_here_eV": {"r²SCAN": 0.0, "PBEsol": 0.0, "RPBE": 0.0}}, {"defect": "Mo in place of Rh, with one Rh vacancy", "searched": {"PET-MAD": {"starts": 292, "forms": 265, "paths": 424}, "r²SCAN": {"forms": 26, "paths": 15, "further_tops_looked_at": 20}}, "forms": [{"form": "A", "Mo": {"height_A": 0.48, "neighbours_A": {"Rh": [2.47, 2.5, 2.53, 2.54, 2.55, 2.55, 2.58, 2.59, 2.66]}, "next_atom_beyond_those_A": 3.55, "Voronoi_volume_A3": 13.5, "from_the_nearest_Rh_site_A": 0.08, "Bader_charge_e": 1.05}, "emptiest_Rh_site_before_it_was_emptied": {"height_A": 0.52, "neighbours_A": {"Rh": [2.48, 2.52, 2.55, 2.58, 2.59, 2.6, 2.61, 2.64, 2.66]}, "next_atom_beyond_those_A": 3.45, "Voronoi_volume_A3": 14.0}, "nearest_atom_to_that_site_now_A": 2.01, "Mo_to_that_A": 3.38, "over_the_lowest_form_eV": {"r²SCAN": 0.0}}, {"form": "B", "Mo": {"height_A": 1.84, "neighbours_A": {"Rh": [2.56, 2.56, 2.61, 2.62, 2.65, 2.68, 2.68, 2.71, 2.84, 2.88, 2.95]}, "next_atom_beyond_those_A": 3.43, "Voronoi_volume_A3": 14.8, "from_the_nearest_Rh_site_A": 0.07, "Bader_charge_e": 1.07}, "emptiest_Rh_site_before_it_was_emptied": {"height_A": 0.52, "neighbours_A": {"Rh": [2.48, 2.52, 2.55, 2.58, 2.59, 2.6, 2.61, 2.64, 2.66]}, "next_atom_beyond_those_A": 3.45, "Voronoi_volume_A3": 14.0}, "nearest_atom_to_that_site_now_A": 2.09, "Mo_to_that_A": 2.6, "over_the_lowest_form_eV": {"r²SCAN": 0.05}}, {"form": "C", "Mo": {"height_A": 0.69, "neighbours_A": {"Rh": [2.31, 2.52, 2.56, 2.6, 2.6, 2.65]}, "next_atom_beyond_those_A": 2.97, "Voronoi_volume_A3": 15.7, "from_the_nearest_Rh_site_A": 0.27, "Bader_charge_e": 1.09}, "emptiest_Rh_site_before_it_was_emptied": {"height_A": 0.52, "neighbours_A": {"Rh": [2.48, 2.52, 2.55, 2.58, 2.59, 2.6, 2.61, 2.64, 2.66]}, "next_atom_beyond_those_A": 3.45, "Voronoi_volume_A3": 14.0}, "nearest_atom_to_that_site_now_A": 2.17, "Mo_to_that_A": 2.3, "over_the_lowest_form_eV": {"r²SCAN": 0.08}}, {"form": "D", "Mo": {"height_A": 0.67, "neighbours_A": {"Rh": [2.43, 2.47, 2.5, 2.55, 2.69, 2.79, 2.9, 2.91, 2.99]}, "next_atom_beyond_those_A": 3.16, "Voronoi_volume_A3": 15.6, "from_the_nearest_Rh_site_A": 0.28, "Bader_charge_e": 1.08}, "emptiest_Rh_site_before_it_was_emptied": {"height_A": 0.52, "neighbours_A": {"Rh": [2.48, 2.52, 2.55, 2.58, 2.59, 2.6, 2.61, 2.64, 2.66]}, "next_atom_beyond_those_A": 3.45, "Voronoi_volume_A3": 14.0}, "nearest_atom_to_that_site_now_A": 2.13, "Mo_to_that_A": 2.44, "over_the_lowest_form_eV": {"r²SCAN": 0.12}}, {"form": "E", "Mo": {"height_A": 0.44, "neighbours_A": {"Rh": [2.5, 2.52, 2.56, 2.56, 2.57, 2.61, 2.62, 2.62, 2.63]}, "next_atom_beyond_those_A": 3.39, "Voronoi_volume_A3": 13.9, "from_the_nearest_Rh_site_A": 0.1, "Bader_charge_e": 1.05}, "emptiest_Rh_site_before_it_was_emptied": {"height_A": 0.52, "neighbours_A": {"Rh": [2.48, 2.52, 2.55, 2.58, 2.59, 2.6, 2.61, 2.64, 2.66]}, "next_atom_beyond_those_A": 3.45, "Voronoi_volume_A3": 14.0}, "nearest_atom_to_that_site_now_A": 2.13, "Mo_to_that_A": 4.32, "over_the_lowest_form_eV": {"r²SCAN": 0.16}}, {"form": "F", "Mo": {"height_A": 0.7, "neighbours_A": {"Rh": [2.55, 2.56, 2.58, 2.6, 2.64, 2.64, 2.66, 2.89, 2.95, 3.03, 3.13]}, "next_atom_beyond_those_A": 3.35, "Voronoi_volume_A3": 15.2, "from_the_nearest_Rh_site_A": 0.19, "Bader_charge_e": 1.1}, "emptiest_Rh_site_before_it_was_emptied": {"height_A": 0.85, "neighbours_A": {"Rh": [2.48, 2.52, 2.6, 2.62, 2.64, 2.68, 2.73, 2.77, 2.89, 2.91]}, "next_atom_beyond_those_A": 3.2, "Voronoi_volume_A3": 14.9}, "nearest_atom_to_that_site_now_A": 2.24, "Mo_to_that_A": 4.41, "over_the_lowest_form_eV": {"r²SCAN": 0.29}}, {"form": "G", "Mo": {"height_A": 0.47, "neighbours_A": {"Rh": [2.46, 2.48, 2.52, 2.52, 2.53, 2.6, 2.68, 2.85, 3.0]}, "next_atom_beyond_those_A": 3.47, "Voronoi_volume_A3": 15.3, "from_the_nearest_Rh_site_A": 0.31, "Bader_charge_e": 1.04}, "emptiest_Rh_site_before_it_was_emptied": {"height_A": 0.85, "neighbours_A": {"Rh": [2.48, 2.52, 2.6, 2.62, 2.64, 2.68, 2.73, 2.77, 2.89, 2.91]}, "next_atom_beyond_those_A": 3.2, "Voronoi_volume_A3": 14.9}, "nearest_atom_to_that_site_now_A": 2.24, "Mo_to_that_A": 2.35, "over_the_lowest_form_eV": {"r²SCAN": 0.38}}], "lowest_form_over_the_lowest_state_of_Mo_here_eV": {"r²SCAN": 1.03, "PBEsol": 1.11, "RPBE": 0.93}, "main_hops": [{"hop": 1, "between_forms": ["one that isn't listed", "D"], "atoms_that_move_A": [["Rh", 2.09]], "Rh_at_the_top": {"height_A": 0.49, "neighbours_A": {"Rh": [2.37, 2.48, 2.5]}, "next_atom_beyond_those_A": 2.77, "Voronoi_volume_A3": 17.3, "Bader_charge_e": 0.03}, "top_over_the_lowest_form_eV": {"r²SCAN": 0.88}}, {"hop": 2, "between_forms": ["one that isn't listed", "one that isn't listed"], "atoms_that_move_A": [["Rh", 2.1]], "Rh_at_the_top": {"height_A": 0.5, "neighbours_A": {"Rh": [2.37, 2.48, 2.5]}, "next_atom_beyond_those_A": 2.77, "Voronoi_volume_A3": 17.4, "Bader_charge_e": 0.04}, "top_over_the_lowest_form_eV": {"r²SCAN": 0.9}}, {"hop": 3, "between_forms": ["one that isn't listed", "one that isn't listed"], "atoms_that_move_A": [["Rh", 2.27], ["Rh", 2.05]], "Rh_at_the_top": {"height_A": 0.5, "neighbours_A": {"Rh": [2.36, 2.47, 2.51, 2.73, 2.86]}, "next_atom_beyond_those_A": 3.03, "Voronoi_volume_A3": 17.3, "Bader_charge_e": 0.04}, "top_over_the_lowest_form_eV": {"r²SCAN": 0.91}}, {"hop": 4, "between_forms": ["D", "G"], "atoms_that_move_A": [["Mo", 2.2]], "Mo_at_the_top": {"height_A": 0.59, "neighbours_A": {"Rh": [2.34, 2.54, 2.54, 2.55, 2.59, 2.84, 3.04]}, "next_atom_beyond_those_A": 3.06, "Voronoi_volume_A3": 16.4, "Bader_charge_e": 1.06}, "top_over_its_two_ends_eV": {"r²SCAN": [0.82, 0.55]}, "top_over_the_lowest_form_eV": {"r²SCAN": 0.93}}, {"hop": 5, "between_forms": ["one that isn't listed", "one that isn't listed"], "atoms_that_move_A": [["Rh", 2.17]], "Rh_at_the_top": {"height_A": 0.49, "neighbours_A": {"Rh": [2.37, 2.48, 2.51, 2.75, 2.89, 3.01]}, "next_atom_beyond_those_A": 3.05, "Voronoi_volume_A3": 17.2, "Bader_charge_e": 0.04}, "top_over_the_lowest_form_eV": {"r²SCAN": 0.95}}, {"hop": 6, "between_forms": ["E", "F"], "atoms_that_move_A": [["Mo", 2.35], ["Rh", 2.3], ["Rh", 2.21]], "Mo_at_the_top": {"height_A": 0.63, "neighbours_A": {"Rh": [2.35, 2.44, 2.46, 2.48, 2.66, 2.67, 2.77]}, "next_atom_beyond_those_A": 3.17, "Voronoi_volume_A3": 15.2, "Bader_charge_e": 1.1}, "top_over_its_two_ends_eV": {"r²SCAN": [0.82, 0.69]}, "top_over_the_lowest_form_eV": {"r²SCAN": 0.98}}], "lowest_route_along_[-111]": {"hops_in_a_repeat": 28, "repeat_A": {"[-111]": 6.58, "[1-45]": 0.0}, "highest_hop": 4, "migration_barrier_eV": {"r²SCAN": 0.93, "PBEsol": 0.93, "RPBE": 0.89}}, "lowest_route_along_[1-45]": {"hops_in_a_repeat": 8, "repeat_A": {"[-111]": 2.19, "[1-45]": 4.1}, "highest_hop": 6, "migration_barrier_eV": {"r²SCAN": 0.98, "PBEsol": 1.0, "RPBE": 0.9}}}, {"defect": "Mo as an interstitial, or on a site beside an interstitial Rh atom", "searched": {"PET-MAD": {"starts": 171, "forms": 29, "paths": 333}, "r²SCAN": {"forms": 20, "paths": 4, "further_tops_looked_at": 1}}, "forms": [{"form": "A", "Mo": {"height_A": 0.53, "neighbours_A": {"Rh": [2.45, 2.49, 2.49, 2.51, 2.57, 2.61, 2.62, 2.68, 2.72]}, "next_atom_beyond_those_A": 3.3, "Voronoi_volume_A3": 13.8, "from_the_nearest_Rh_site_A": 0.08, "Bader_charge_e": 1.06}, "Rh_atom_farthest_off_a_site": {"height_A": 0.42, "neighbours_A": {"Rh": [2.37, 2.42, 2.43, 2.44, 2.46, 2.48, 2.54, 2.58, 2.6]}, "next_atom_beyond_those_A": 3.35, "Voronoi_volume_A3": 12.1, "from_the_nearest_Rh_site_A": 2.02}, "Mo_to_that_A": 4.48, "host_atoms_well_off_their_sites": 1, "over_the_lowest_form_eV": {"r²SCAN": 0.0}}, {"form": "B", "Mo": {"height_A": 1.04, "neighbours_A": {"Rh": [2.41, 2.49, 2.51, 2.59, 2.6, 2.63, 2.73, 2.79, 2.81, 2.96, 3.04]}, "next_atom_beyond_those_A": 3.26, "Voronoi_volume_A3": 14.2, "from_the_nearest_Rh_site_A": 0.27, "Bader_charge_e": 1.08}, "Rh_atom_farthest_off_a_site": {"height_A": 0.45, "neighbours_A": {"Rh": [2.39, 2.42, 2.45, 2.45, 2.48, 2.54, 2.59, 2.61], "Mo": [2.41]}, "next_atom_beyond_those_A": 3.31, "Voronoi_volume_A3": 12.1, "from_the_nearest_Rh_site_A": 2.05}, "Mo_to_that_A": 2.41, "host_atoms_well_off_their_sites": 1, "over_the_lowest_form_eV": {"r²SCAN": 0.0}}, {"form": "C", "Mo": {"height_A": 1.94, "neighbours_A": {"Rh": [2.48, 2.5, 2.61, 2.61, 2.63, 2.72, 2.74, 2.77, 2.8, 2.81, 2.84, 2.96, 3.2]}, "next_atom_beyond_those_A": 3.68, "Voronoi_volume_A3": 13.8, "from_the_nearest_Rh_site_A": 0.13, "Bader_charge_e": 1.08}, "Rh_atom_farthest_off_a_site": {"height_A": 0.43, "neighbours_A": {"Rh": [2.38, 2.42, 2.42, 2.44, 2.44, 2.55, 2.57, 2.61], "Mo": [2.48]}, "next_atom_beyond_those_A": 3.31, "Voronoi_volume_A3": 12.1, "from_the_nearest_Rh_site_A": 2.02}, "Mo_to_that_A": 2.48, "host_atoms_well_off_their_sites": 1, "over_the_lowest_form_eV": {"r²SCAN": 0.03}}, {"form": "D", "Mo": {"height_A": 0.45, "neighbours_A": {"Rh": [2.37, 2.39, 2.4, 2.43, 2.45, 2.45, 2.55, 2.58, 2.61]}, "next_atom_beyond_those_A": 3.33, "Voronoi_volume_A3": 12.0, "from_the_nearest_Rh_site_A": 2.04, "Bader_charge_e": 1.05}, "over_the_lowest_form_eV": {"r²SCAN": 0.2}}, {"form": "E", "Mo": {"height_A": 0.48, "neighbours_A": {"Rh": [2.48, 2.58, 2.6, 2.63, 2.64, 2.64, 2.64, 2.66, 2.66, 2.79]}, "next_atom_beyond_those_A": 3.35, "Voronoi_volume_A3": 14.2, "from_the_nearest_Rh_site_A": 0.1, "Bader_charge_e": 1.03}, "Rh_atom_farthest_off_a_site": {"height_A": 0.46, "neighbours_A": {"Rh": [2.39, 2.4, 2.41, 2.43, 2.45, 2.46, 2.53, 2.56], "Mo": [2.64]}, "next_atom_beyond_those_A": 3.32, "Voronoi_volume_A3": 12.0, "from_the_nearest_Rh_site_A": 2.08}, "Mo_to_that_A": 2.64, "host_atoms_well_off_their_sites": 1, "over_the_lowest_form_eV": {"r²SCAN": 0.37}}], "lowest_form_over_the_lowest_state_of_Mo_here_eV": {"r²SCAN": 1.75, "PBEsol": 1.84, "RPBE": 1.58}, "main_hops": [{"hop": 1, "between_forms": ["one that isn't listed", "one that isn't listed"], "atoms_that_move_A": [["Mo", 2.26], ["Rh", 2.23], ["Rh", 2.12]], "Mo_at_the_top": {"height_A": 0.06, "neighbours_A": {"Rh": [2.45, 2.61, 2.63, 2.64, 2.68, 2.69, 2.73, 2.74, 3.01, 3.11, 3.15]}, "next_atom_beyond_those_A": 3.56, "Voronoi_volume_A3": 15.6, "Bader_charge_e": 1.07}, "top_over_the_lowest_form_eV": {"r²SCAN": 1.48}}, {"hop": 2, "between_forms": ["E", "D"], "atoms_that_move_A": [["Rh", 2.57], ["Mo", 2.14]], "Mo_at_the_top": {"height_A": 0.23, "neighbours_A": {"Rh": [2.32, 2.37, 2.48, 2.55, 2.57, 2.61, 2.69, 2.77, 2.89]}, "next_atom_beyond_those_A": 3.15, "Voronoi_volume_A3": 13.8, "Bader_charge_e": 1.06}, "top_over_its_two_ends_eV": {"r²SCAN": [1.14, 1.31]}, "top_over_the_lowest_form_eV": {"r²SCAN": 1.51}}], "lowest_route_along_[-111]": {"hops_in_a_repeat": 8, "repeat_A": {"[-111]": 2.19, "[1-45]": 8.21}, "highest_hop": 2, "migration_barrier_eV": {"r²SCAN": 1.51, "PBEsol": 1.55, "RPBE": 1.36}}, "lowest_route_along_[1-45]": {"hops_in_a_repeat": 8, "repeat_A": {"[-111]": 2.19, "[1-45]": 8.21}, "highest_hop": 2, "migration_barrier_eV": {"r²SCAN": 1.51, "PBEsol": 1.55, "RPBE": 1.36}}}], "result": {"in the perfect crystal": {"carried_in_r²SCAN_by": "Mo in place of Rh, with one Rh vacancy", "activation_energy_eV": {"r²SCAN": 3.93, "PBEsol": 4.23, "RPBE": 3.68}}, "along [-111]": {"carried_in_r²SCAN_by": "Mo in place of Rh, with one Rh vacancy", "activation_energy_eV": {"r²SCAN": 1.96, "PBEsol": 2.04, "RPBE": 1.82}}, "along [1-45]": {"carried_in_r²SCAN_by": "Mo in place of Rh, with one Rh vacancy", "activation_energy_eV": {"r²SCAN": 2.01, "PBEsol": 2.11, "RPBE": 1.83}}, "segregation_energy_eV_negative_if_bound": {"r²SCAN": -0.03, "PBEsol": -0.03, "RPBE": -0.03}, "easiest_top_over_the_lowest_state_in_the_perfect_crystal_eV": {"r²SCAN": 1.93, "PBEsol": 2.01, "RPBE": 1.79}, "easiest_direction_less_the_perfect_crystal_eV": {"r²SCAN": -1.97, "PBEsol": -2.19, "RPBE": -1.87}, "agreement": "The methods agree on the sign. In r²SCAN, PBEsol and RPBE the activation energy is lower along the boundary. They span 0.32 eV, or 15% of the largest.", "with_the_segregation_energy_counted": {"about": "That difference plus the segregation energy is the change in the activation energy of the flux of Mo, while it's dilute and in equilibrium with the perfect crystal. A strongly bound one soon fills its sites, and then gains less.", "easiest_direction_less_the_perfect_crystal_eV": {"r²SCAN": -2.0, "PBEsol": -2.22, "RPBE": -1.9}, "agreement": "The methods agree on the sign. In r²SCAN, PBEsol and RPBE that flux has a lower activation energy along the boundary. They span 0.32 eV, or 14% of the largest."}, "second_code": "On the same structures and the relaxations' k-points, r²SCAN gives the easiest route a migration barrier of 0.91 eV in our DFT code and 0.91 eV in VASP, 0% apart.", "log10_rates": {"about": "The common logarithm of (kT/h) exp(−E/kT), per second, with that activation energy as E. The prefactor is assumed, and entropies and correlation are left out, so it may be off by a few powers of ten.", "at_100_C": {"easiest direction": {"r²SCAN": -13.6, "PBEsol": -14.7, "RPBE": -11.7, "spread": 3.0}, "perfect crystal": {"r²SCAN": -40.2, "PBEsol": -44.2, "RPBE": -36.8, "spread": 7.4}}, "at_400_C": {"easiest direction": {"r²SCAN": -1.5, "PBEsol": -2.1, "RPBE": -0.5, "spread": 1.6}, "perfect crystal": {"r²SCAN": -16.3, "PBEsol": -18.5, "RPBE": -14.4, "spread": 4.1}}}}, "structures": {"of": "Mo in place of Rh, with one Rh vacancy, at the boundary, relaxed in r²SCAN", "cell_A": [[8.7772, -4.1051, 0.0], [2.1943, 8.2103, 0.0], [0.0, 0.0, 24.8754]], "boundary_at_z_A": 12.44, "symbols": "Rh Rh Rh Rh Rh Rh Rh Rh Rh Rh Rh Rh Rh Rh Rh Rh Rh Rh Rh Rh Rh Rh Rh Rh Rh Rh Rh Rh Rh Rh Rh Rh Rh Rh Rh Rh Rh Rh Rh Rh Rh Rh Rh Rh Rh Rh Rh Rh Rh Rh Rh Rh Rh Rh Rh Rh Rh Rh Rh Rh Rh Rh Rh Rh Rh Rh Rh Rh Rh Rh Rh Rh Rh Rh Rh Rh Rh Rh Rh Rh Rh Rh Rh Rh Rh Rh Rh Rh Rh Rh Rh Rh Rh Rh Rh Rh Rh Rh Rh Rh Rh Rh Rh Rh Rh Rh Rh Rh Rh Rh Rh Rh Rh Rh Rh Rh Rh Rh Rh Rh Rh Rh Rh Rh Rh Rh Rh Rh Rh Rh Rh Rh Rh Rh Rh Rh Rh Rh Rh Rh Rh Rh Mo", "lowest_form_A": [[2.66, 3.67, 0.52], [0.66, 5.29, 0.85], [0.54, 2.43, 1.38], [-1.68, 3.95, 1.9], [1.61, 3.95, 22.97], [1.64, 6.53, 23.5], [-0.44, 1.18, 24.03], [-0.63, 3.67, 24.35], [9.25, 3.67, 0.52], [7.24, 5.29, 0.85], [7.12, 2.43, 1.38], [4.9, 3.95, 1.9], [8.19, 3.95, 22.97], [8.22, 6.53, 23.5], [6.14, 1.18, 24.03], [5.96, 3.67, 24.35], [7.05, 7.78, 0.52], [5.04, 9.39, 0.85], [4.93, 6.53, 1.38], [2.71, 8.06, 1.9], [6.0, 8.06, 22.97], [6.02, 10.64, 23.5], [3.95, 5.29, 24.03], [3.76, 7.78, 24.35], [2.75, 5.43, 2.44], [2.74, 2.77, 2.95], [0.54, 4.24, 3.42], [0.56, 1.61, 3.94], [-1.63, 3.08, 4.46], [2.76, 4.53, 4.99], [0.56, 5.99, 5.48], [0.56, 3.36, 5.97], [0.57, 0.74, 6.5], [2.76, 6.31, 6.96], [2.76, 3.65, 7.51], [0.56, 5.12, 8.02], [0.59, 2.49, 8.54], [-1.64, 3.95, 9.03], [2.77, 5.41, 9.52], [2.81, 2.78, 10.16], [0.62, 4.25, 10.59], [0.55, 1.66, 11.05], [2.65, 7.01, 11.58], [-0.52, 4.57, 12.96], [1.49, 2.94, 13.2], [1.59, 5.82, 13.75], [3.88, 4.27, 14.28], [-0.61, 2.79, 14.84], [-0.59, 5.47, 15.35], [1.62, 3.97, 15.81], [1.62, 6.6, 16.35], [3.81, 5.14, 16.86], [-0.57, 3.69, 17.37], [1.62, 2.22, 17.89], [1.63, 4.85, 18.37], [1.62, 7.48, 18.91], [-0.57, 1.9, 19.39], [-0.56, 4.54, 19.89], [1.63, 3.08, 20.42], [1.63, 5.72, 20.93], [3.82, 4.25, 21.46], [-0.57, 2.78, 21.92], [-0.55, 5.44, 22.44], [9.33, 5.44, 2.43], [9.32, 2.77, 2.95], [7.12, 4.25, 3.42], [7.14, 1.61, 3.95], [4.95, 3.08, 4.45], [9.34, 4.54, 4.98], [7.15, 6.0, 5.5], [7.14, 3.36, 5.97], [7.15, 0.74, 6.51], [9.35, 6.3, 6.99], [9.34, 3.66, 7.49], [7.15, 5.12, 8.04], [7.14, 2.49, 8.52], [4.99, 3.95, 9.1], [9.35, 5.43, 9.51], [9.34, 2.76, 10.03], [7.18, 4.24, 10.63], [7.13, 1.64, 11.02], [9.2, 7.01, 11.62], [9.43, 4.53, 11.94], [7.93, 2.97, 13.19], [8.16, 5.75, 13.78], [10.45, 4.27, 14.32], [5.98, 2.82, 14.81], [6.02, 5.43, 15.31], [8.2, 3.98, 15.8], [8.19, 6.6, 16.34], [10.39, 5.14, 16.86], [6.0, 3.68, 17.37], [8.2, 2.22, 17.88], [8.21, 4.85, 18.37], [8.21, 7.49, 18.89], [6.02, 1.9, 19.39], [6.02, 4.54, 19.9], [8.21, 3.08, 20.42], [8.22, 5.73, 20.92], [10.4, 4.25, 21.45], [6.02, 2.78, 21.92], [6.03, 5.44, 22.44], [7.14, 9.54, 2.43], [7.13, 6.88, 2.96], [4.93, 8.35, 3.42], [4.95, 5.72, 3.96], [2.75, 7.18, 4.45], [7.14, 8.64, 4.98], [4.95, 10.1, 5.48], [4.95, 7.46, 5.98], [4.96, 4.83, 6.53], [7.14, 10.42, 7.0], [7.14, 7.77, 7.5], [4.95, 9.22, 8.01], [4.95, 6.58, 8.54], [2.77, 8.05, 9.03], [7.14, 9.54, 9.54], [7.15, 6.89, 10.05], [4.98, 8.35, 10.56], [5.0, 5.71, 11.12], [7.24, 11.35, 12.0], [7.19, 8.68, 11.96], [3.93, 8.63, 12.96], [5.88, 6.86, 13.17], [5.99, 9.88, 13.85], [8.23, 8.37, 14.33], [3.83, 6.87, 14.83], [3.82, 9.55, 15.36], [6.02, 8.07, 15.81], [6.0, 10.71, 16.37], [8.19, 9.26, 16.85], [3.81, 7.78, 17.38], [6.01, 6.32, 17.87], [6.02, 8.96, 18.37], [6.01, 11.58, 18.91], [3.82, 6.01, 19.4], [3.82, 8.65, 19.89], [6.02, 7.19, 20.4], [6.02, 9.82, 20.93], [8.21, 8.35, 21.45], [3.83, 6.88, 21.92], [3.84, 9.54, 22.44], [2.88, 4.55, 11.96]], "top_of_the_easiest_route_A": [[2.66, 3.67, 0.52], [0.66, 5.29, 0.85], [0.54, 2.43, 1.38], [-1.68, 3.95, 1.9], [1.61, 3.95, 22.97], [1.64, 6.53, 23.5], [-0.44, 1.18, 24.03], [-0.63, 3.67, 24.35], [9.25, 3.67, 0.52], [7.24, 5.29, 0.85], [7.12, 2.43, 1.38], [4.9, 3.95, 1.9], [8.19, 3.95, 22.97], [8.22, 6.53, 23.5], [6.14, 1.18, 24.03], [5.96, 3.67, 24.35], [7.05, 7.78, 0.52], [5.04, 9.39, 0.85], [4.93, 6.53, 1.38], [2.71, 8.06, 1.9], [6.0, 8.06, 22.97], [6.02, 10.64, 23.5], [3.95, 5.29, 24.03], [3.76, 7.78, 24.35], [2.75, 5.44, 2.43], [2.74, 2.78, 2.95], [0.54, 4.25, 3.41], [0.55, 1.62, 3.95], [-1.64, 3.09, 4.46], [2.75, 4.56, 4.98], [0.56, 6.02, 5.47], [0.55, 3.38, 5.96], [0.55, 0.77, 6.5], [2.74, 6.35, 6.98], [2.76, 3.7, 7.5], [0.55, 5.14, 7.98], [0.55, 2.52, 8.53], [-1.62, 3.98, 9.07], [2.75, 5.49, 9.51], [2.73, 2.84, 10.06], [0.59, 4.3, 10.54], [0.55, 1.72, 11.05], [2.8, 4.76, 11.91], [-0.55, 4.5, 12.88], [1.56, 2.9, 13.2], [1.59, 5.76, 13.81], [3.84, 4.22, 14.29], [-0.54, 2.75, 14.81], [-0.57, 5.42, 15.33], [1.64, 3.93, 15.83], [1.63, 6.57, 16.36], [3.82, 5.09, 16.86], [-0.56, 3.65, 17.37], [1.64, 2.19, 17.88], [1.64, 4.82, 18.38], [1.63, 7.45, 18.91], [-0.55, 1.89, 19.4], [-0.55, 4.52, 19.9], [1.64, 3.07, 20.42], [1.64, 5.71, 20.93], [3.82, 4.24, 21.46], [-0.56, 2.77, 21.92], [-0.55, 5.43, 22.44], [9.33, 5.44, 2.43], [9.32, 2.78, 2.95], [7.12, 4.26, 3.41], [7.13, 1.62, 3.94], [4.94, 3.09, 4.45], [9.33, 4.56, 4.96], [7.13, 6.02, 5.48], [7.13, 3.38, 5.96], [7.14, 0.75, 6.49], [9.33, 6.33, 7.0], [9.32, 3.69, 7.46], [7.14, 5.14, 8.02], [7.11, 2.52, 8.49], [4.96, 4.0, 9.09], [9.34, 5.43, 9.53], [9.3, 2.77, 9.98], [7.19, 4.3, 10.6], [7.12, 1.73, 11.04], [9.15, 6.69, 11.76], [6.1, 4.54, 12.95], [8.23, 3.05, 13.1], [8.24, 5.68, 13.82], [10.43, 4.23, 14.33], [6.01, 2.75, 14.84], [6.03, 5.4, 15.38], [8.22, 3.92, 15.83], [8.22, 6.56, 16.35], [10.42, 5.12, 16.89], [6.02, 3.64, 17.39], [8.21, 2.18, 17.89], [8.22, 4.82, 18.37], [8.22, 7.45, 18.91], [6.03, 1.87, 19.4], [6.03, 4.52, 19.9], [8.22, 3.06, 20.42], [8.22, 5.71, 20.93], [10.41, 4.24, 21.46], [6.02, 2.77, 21.92], [6.04, 5.43, 22.44], [7.14, 9.55, 2.43], [7.12, 6.89, 2.95], [4.93, 8.36, 3.42], [4.94, 5.73, 3.95], [2.75, 7.2, 4.45], [7.13, 8.66, 4.98], [4.94, 10.13, 5.49], [4.93, 7.5, 5.97], [4.95, 4.87, 6.51], [7.13, 10.44, 6.98], [7.14, 7.79, 7.5], [4.93, 9.27, 8.02], [4.95, 6.62, 8.53], [2.77, 8.08, 9.08], [7.15, 9.58, 9.51], [7.16, 6.89, 10.03], [5.01, 8.4, 10.54], [4.92, 5.87, 11.1], [6.95, 11.12, 11.66], [7.28, 8.61, 11.91], [3.85, 8.49, 12.86], [5.95, 7.03, 13.32], [6.03, 9.82, 13.8], [8.24, 8.32, 14.34], [3.82, 6.84, 14.85], [3.83, 9.5, 15.33], [6.02, 8.04, 15.85], [6.01, 10.67, 16.35], [8.22, 9.22, 16.86], [3.82, 7.75, 17.38], [6.02, 6.29, 17.9], [6.03, 8.93, 18.38], [6.02, 11.55, 18.91], [3.84, 5.98, 19.4], [3.84, 8.63, 19.9], [6.03, 7.17, 20.42], [6.03, 9.81, 20.94], [8.21, 8.34, 21.46], [3.83, 6.87, 21.92], [3.84, 9.54, 22.44], [1.56, 7.81, 11.85]]}, "notes_on_the_results": {"doubts": ["For Mo in place of Rh, with one Rh vacancy, at the boundary: its highest hop along [1-45] moves 3 atoms at once, by 6.9 Å in all, in a cell only 8.5 Å wide, so its barrier may depend on that width."]}, "run_times": ["search for forms and paths on the learned potential PET-MAD, 21 runs (107 to 145 atoms): 2 to 2,682 s each on 8 vCPUs (AMD EPYC, Intel Xeon).", "search for forms and paths on the learned potential PET-MAD, 2 runs (143 to 145 atoms): 2,246 to 2,788 s each on 16 vCPUs (AMD EPYC).", "force constants on the learned potential PET-MAD, from which DFT's optimiser starts, 24 runs (143 to 145 atoms): 44 to 326 s each on 8 vCPUs (AMD EPYC, Intel Xeon).", "r²SCAN relaxations of forms, paths and saddles in our DFT code, 26 runs (143 to 145 atoms): 13 to 196 s each on one H100.", "r²SCAN single point, with a search for lower electronic states, in our DFT code, 28 runs (107 to 145 atoms): 35 to 60 s each on one H100.", "PBEsol stresses of the perfect crystal, for its lattice, in our DFT code (1 atoms): 6 s on 16 vCPUs (AMD EPYC).", "PBEsol single point, with a search for lower electronic states, in our DFT code, 12 runs (143 to 145 atoms): 23 to 32 s each on one H100.", "RPBE stresses of the perfect crystal, for its lattice, in our DFT code (1 atoms): 5 s on 16 vCPUs (AMD EPYC).", "RPBE single point, with a search for lower electronic states, in our DFT code, 12 runs (143 to 145 atoms): 26 to 30 s each on one H100.", "r²SCAN single point, with a search for lower electronic states, in our DFT code, 2 runs (108 to 144 atoms): 39 to 45 s each on one H200.", "PBEsol single point, with a search for lower electronic states, in our DFT code (144 atoms): 28 s on one H200.", "RPBE single point, with a search for lower electronic states, in our DFT code (144 atoms): 24 s on one H200.", "r²SCAN relaxations of forms, paths and saddles in our DFT code, 6 runs (107 to 108 atoms): 192 to 526 s each on 8 vCPUs (AMD EPYC, AMD EPYC 9755).", "PBEsol single point, with a search for lower electronic states, in our DFT code, 5 runs (107 to 108 atoms): 139 to 421 s each on 8 vCPUs (AMD EPYC, AMD EPYC 9755).", "RPBE single point, with a search for lower electronic states, in our DFT code, 5 runs (107 to 108 atoms): 259 to 477 s each on 8 vCPUs (AMD EPYC, AMD EPYC 9755, Intel Xeon 6975P-C)."]}